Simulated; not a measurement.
{"formula": "Al2O3", "space_group": "Pnnm", "property": "electric field gradients and quadrupole couplings", "method": {"name": "r²SCAN", "program": "dft", "known_error": "In our tests on 74 crystals, 83 quadrupole couplings of various elements lay typically 10% from the measured ones, and within 25% four times in five, though small ones can be far off."}, "notes": ["The gradients are for atoms at rest. Vzz is the tensor's principal value of largest size. A coupling is the size of eQVzz/h, for the isotope's tabulated quadrupole moment Q (Stone, IAEA, INDC(NDS)-0833, 2021). A site's number counts its element's sites in the structure's order.", "The remaining notes are on the crystal's structure and ground state.", "The gap in r²SCAN is typically 20 to 30% too narrow, by our tests."], "caution": "The crystal's structure or ground state is in some doubt; see the notes after the results.", "structure": {"cell": {"a": 4.629, "b": 9.611, "c": 2.996}, "sites": [["Al", "4g", -0.0846, 0.1692, 0], ["O", "2a", 0, 0, 0], ["O", "4g", 0.2332, 0.2773, 0]], "relaxed_in": "r²SCAN", "starting_structure": "a calculated one from the Materials Project"}, "values": {"sites": {"Al": {"Vzz_1e21_V_per_m2": -3.07, "asymmetry": 0.4, "Vzz_axis": "towards a neighbouring O", "isotope": "27Al", "quadrupole_coupling_size_MHz": 10.9, "highest_NQR_line_MHz": 3.17}, "O1": {"Vzz_1e21_V_per_m2": 4.79, "asymmetry": 0.33, "isotope": "17O", "quadrupole_coupling_size_MHz": 2.96, "highest_NQR_line_MHz": 0.871}, "O2": {"Vzz_1e21_V_per_m2": -5.88, "asymmetry": 0.11, "isotope": "17O", "quadrupole_coupling_size_MHz": 3.64, "highest_NQR_line_MHz": 1.09}}}, "measured": ["Measured on Al2O3 (C2/m): quadrupole coupling 6.4 MHz (for Al, for ²⁷Al at the tetrahedral site, the larger of two, by nuclear magnetic resonance, on a mixture with corundum)."], "ground_state": {"method": "r²SCAN", "program": "dft", "energy_above_hull_meV_per_atom": 134, "magnetic_order": "none"}, "notes_on_the_results": {"notes": ["By Löwdin's projections, Al's p orbital along the axis of Vzz holds 0.38 electrons, and the two across it 0.37 each on average. These counts move charge from anions to cations, so they compare only between sites with like neighbours, and to about 0.03 electron. In our tests an imbalance of under 0.2 electron followed the gradient poorly.", "The remaining notes are on the crystal's structure and ground state.", "The crystal's relaxation moved far from the starting structure.", "The crystal lies 134 meV per atom above another structure of this formula, a measured one (COD 2300448) in space group R-3c."]}, "run_times": {"this_property": ["r²SCAN single point with electric field gradients (10 atoms, 288 k-points): 9 s on 4 vCPUs (Intel Xeon).", "r²SCAN single point (10 atoms, 288 k-points): 16 s on 4 vCPUs (Intel Xeon).", "Together these used 1.7 vCPU-minutes."]}}